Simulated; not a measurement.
{"formula": "BiOS", "space_group": "I4/mmm", "property": "a calculation that gave no result", "of": {"calculation": "band gap's change with temperature"}, "method": {"name": "the non-adiabatic theory of Allen, Heine and Cardona, with r²SCAN's electrons and harmonic phonons from displaced atoms in a supercell", "program": "VASP 6.6.1, and our DFT code for the ground state and the response to a field"}, "notes": ["The remaining notes are on the crystal's structure and ground state.", "Without spin–orbit coupling, the gap in r²SCAN+rVV10 of a compound of Pb, Bi or Po can be far wider than the real one, as it is in PbTe and Bi₂Te₃.", "With spin–orbit coupling a gap in r²SCAN+rVV10 is usually too narrow, so it needn't be nearer the real one than the gap without."], "structure": {"cell": {"a": 3.915, "c": 14.578}, "sites": [["Bi", "4e", 0, 0, 0.1629], ["O", "4d", 0, 0.5, 0.25], ["S", "4e", 0, 0, 0.4291]], "relaxed_in": "r²SCAN+rVV10", "starting_structure": "a calculated one from the Alexandria database"}, "ground_state": {"method": "r²SCAN+rVV10", "program": "our DFT code", "energy_above_hull_meV_per_atom": 81, "magnetic_order": "none"}, "notes_on_the_results": {"notes": ["In r²SCAN it has an imaginary phonon, of 2i meV, away from Γ, so there are no harmonic vibrations to average over. So soft a mode depends on the functional and the meshes, and needn't mean that the crystal distorts. That phonon's wave vector is (0, 0, 1), in the reciprocal axes of the cell that is given.", "The vibrations are calculated without rVV10, in the cell that was relaxed with it, so this may come from the calculation and not from the crystal."]}, "run_times": {"this_calculation": ["Our DFT code, r²SCAN single point (6 atoms, 243 k-points): 5 s on 4 vCPUs (Intel Xeon).", "Our DFT code, r²SCAN DFPT permittivity and Born charges with their ground state (6 atoms, 243 k-points, 1,125-point k-mesh for the density and further k-points of its own for the field's response): 30 s on 16 vCPUs (AMD EPYC).", "The learned potential PET-OMAD, relaxation, and quasi-harmonic phonons in supercells (6-atom unit cell): 55 s on 4 vCPUs (Intel Xeon).", "Our DFT code, r²SCAN+rVV10 single point, 7 runs (6 atoms, 400 k-points): 6 to 7 s each on 4 vCPUs (Intel Xeon), summing to 45 s.", "Our DFT code, r²SCAN+rVV10 single point with band energies, 7 runs (6 atoms, 243 k-points, bands at 51 k-points): 7 to 8 s each on 4 vCPUs (Intel Xeon), summing to 50 s.", "The learned potential PET-MAD, relaxation, and quasi-harmonic phonons in supercells (6-atom unit cell): 83 s on 4 vCPUs (Intel Xeon)."]}}